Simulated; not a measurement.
{"material": "amorphous SiO₂/largely crystalline HfO₂ with an oxide layer of 75% Zr and 25% Nd", "family": "dipole layers between amorphous silica and largely crystalline hafnia", "design": {"dopant": "Zr", "codopant": "Nd", "share": 25}, "added_cations_1e14_per_cm2": {"Nd": 1.81, "Zr": 5.44}, "method": "Learned potentials made this structure. NEP89 quenched the two films, and PET-MAD relaxed them, and then, with every mass set to 25 u, melted the middle of the stack at 5000 K, held it at 3200 K for 4.5 ps, cooled it to 1400 K in 9 ps and then to 100 K, and relaxed it. r²SCAN in our DFT code at 500 eV (PAW, Γ point, dipole correction) then relaxed it for up to 12 steps, towards 0.12 eV/Å. Atoms tagged 0 stayed where the potentials put them, and those tagged 2 moved as one body. The undoped stacks' and crystalline oxides' values were calculated beforehand in our DFT code, with the same PAW files. A threshold shift is the vacuum step of a blank, which is the same stack with a layer of HfO₂, less this stack's. The learned potential is poor for open 4f shells, so it melted La in place of Nd, and only the DFT relaxation tells the two apart. There Nd is trivalent, with its 4f electrons held in the core, so their levels are left out of the gap.", "check_against_measurements": "This method missed its check: for six elements, differences between mean shifts were 0.32 V off, where 0.25 was allowed and predicting no change gives 0.44. That supports a large change's direction, and not its size. The other quantities are unchecked. No measured shift was compared for Nd. No measured shift was compared for Zr.", "limits": "There is no silicon channel, gate metal or fixed charge, and the layer was put at the interface by hand. The potentials have no explicit long-range electrostatics. PET-MAD's energies favour large dipoles more than r²SCAN's do, so it probably exaggerates differences between layers. The slab's free faces can set its gap. The melt's height is fixed by an assumed volume for each oxide, which the added thickness mostly repeats.", "note": "This is one small glass. Its step scatters from glass to glass by 0.6 to 1.2 V, depending on the layer, so only the mean of many is a prediction. A state's shares are as our DFT code divides it among the atoms, and another division would give other shares.", "caution": "Some of these results are doubtful; see the notes after them.", "zero_of_the_shifts": "The blank only adds HfO₂ to HfO₂, which should shift nothing, yet its vacuum step lies 0.26 ± 0.05 V from that of the stack with no layer, for an unknown cause. So the zero of these shifts is unsure by about that much, and those from the blank were mostly more negative than the measured ones. This layer's mean shift is negative from the blank and positive from the stack with no layer, so the calculation doesn't show which way it moves a threshold.", "threshold_shift_of_all_cells_V": {"mean": -0.208, "standard_error": 0.073, "cells": 128, "mean_from_the_stack_with_no_layer": 0.056}, "r2SCAN": {"vacuum_step_hafnia_less_silica_eV": -1.19, "slab_gap_eV": 3.699, "highest_filled_state_shares": {"Si": 0.0, "O": 0.94, "Hf": 0.05, "Zr": 0.0, "Nd": 0.0}, "lowest_empty_state_shares": {"Si": 0.01, "O": 0.37, "Hf": 0.05, "Zr": 0.56, "Nd": 0.01}, "threshold_shift_V": -0.437, "largest_force_left_eV_per_angstrom": 0.089, "dopants": {"Nd": {"effective_coordination_number": 5.0, "oxygen_bond_angstrom": 2.354, "share_of_its_oxygens_on_Si": 0.73, "share_of_its_oxygens_on_Hf": 0.36}, "Zr": {"effective_coordination_number": 4.66, "oxygen_bond_angstrom": 2.048, "share_of_its_oxygens_on_Si": 0.55, "share_of_its_oxygens_on_Hf": 0.32}}, "Si_O_Si_bridges": 37, "oxygens_on_one_Si": 22, "O_O_bonds": 0}, "structure_from_the_learned_potentials": {"cell_angstrom": [10.5, 10.5, 29.0], "elements": "Si Si O O Si O O Si O Si Si Si O O O O Si Si O O O O Si O O O O O Si O Si O O O O O Si O Si O Si O O O O O O O O O Si O Si Si Si Si O Si O O O O O Si Si O O O O O O Si O O O O O O Hf O O O O O Hf O O Hf O Hf O O Hf O O O Hf Hf O Hf Hf O O Hf O O O O Hf Hf O Hf Hf Hf O O O O Hf O O O O O O O Hf O Hf Hf O O Hf O O O O Hf Hf Hf O Hf O O O Zr Zr O O O O O Zr O O Zr Zr O O Nd Nd O O Zr O O O", "tags": "10011110111001011101001010100101101010011100011111101000111000010011101011221221211222222111112112122221121222212121111222111111212221212121112211111111111111111111111", "positions_angstrom": [[8.977, 8.386, 13.237], [10.06, 7.42, 6.13], [2.42, 7.739, 7.269], [3.559, 8.183, 9.664], [7.289, 0.404, 12.283], [0.608, 3.505, 9.229], [7.872, 7.292, 13.73], [6.4, 3.985, 6.677], [8.27, 1.98, 9.337], [2.117, 0.84, 11.803], [2.877, 2.579, 16.516], [7.18, 6.887, 5.824], [9.618, 8.591, 7.182], [2.13, 1.275, 10.246], [2.889, 2.609, 8.193], [1.211, 9.386, 9.922], [10.418, 4.255, 10.463], [7.732, 3.539, 9.349], [6.654, 5.325, 5.734], [0.521, 5.738, 10.69], [2.307, 5.9, 5.473], [6.117, 7.909, 5.094], [5.34, 4.592, 10.863], [0.992, 3.598, 6.667], [4.102, 4.429, 9.834], [8.722, 7.001, 5.265], [2.058, 7.52, 11.731], [6.251, 1.048, 8.241], [8.091, 9.01, 7.547], [4.833, 4.532, 12.447], [3.432, 8.661, 8.119], [3.595, 6.506, 15.571], [5.175, 7.872, 13.112], [0.709, 1.144, 8.114], [6.41, 3.491, 10.306], [4.889, 4.062, 7.246], [0.732, 6.619, 12.045], [2.571, 5.163, 7.948], [4.986, 8.916, 5.719], [3.148, 9.919, 11.653], [1.646, 0.234, 9.08], [8.144, 9.554, 12.487], [0.806, 8.001, 5.226], [0.138, 6.085, 6.891], [6.625, 2.439, 6.096], [8.179, 9.326, 18.194], [0.054, 3.477, 11.885], [9.973, 7.623, 12.218], [2.676, 9.154, 14.282], [8.837, 4.418, 10.117], [4.986, 6.198, 16.343], [2.778, 10.134, 8.112], [2.452, 8.688, 10.74], [1.266, 2.675, 8.002], [3.678, 4.028, 8.313], [6.469, 0.862, 6.616], [6.171, 5.995, 10.994], [6.513, 0.854, 18.785], [7.522, 2.506, 15.058], [7.447, 4.266, 7.876], [7.717, 10.283, 6.56], [4.834, 8.659, 7.325], [3.55, 8.438, 5.032], [7.321, 0.64, 9.38], [1.484, 5.181, 6.722], [7.299, 7.582, 7.31], [2.845, 1.764, 12.901], [8.009, 9.702, 9.016], [4.763, 10.046, 15.388], [5.354, 0.035, 5.691], [0.713, 0.332, 12.318], [2.321, 7.546, 5.654], [3.001, 9.01, 18.102], [2.263, 1.168, 16.132], [3.657, 4.336, 23.917], [6.103, 7.83, 23.965], [3.08, 0.765, 20.207], [6.422, 6.078, 22.152], [7.539, 0.83, 22.432], [2.279, 5.993, 18.301], [3.702, 6.075, 21.956], [10.249, 6.494, 18.017], [2.551, 7.792, 20.314], [8.956, 9.578, 21.956], [7.54, 4.329, 22.438], [8.91, 7.831, 23.913], [3.656, 0.831, 23.908], [2.291, 7.827, 22.434], [6.098, 0.826, 23.957], [0.707, 4.657, 17.643], [5.574, 2.178, 19.063], [9.512, 4.618, 16.24], [1.242, 7.82, 18.629], [0.015, 2.738, 17.864], [8.904, 0.832, 23.909], [5.318, 7.711, 16.897], [9.624, 8.984, 16.649], [10.204, 6.078, 23.542], [7.482, 6.026, 18.421], [2.291, 4.33, 22.439], [4.956, 9.576, 23.536], [6.421, 2.58, 22.15], [1.176, 9.579, 22.154], [6.514, 4.226, 18.782], [1.995, 3.89, 15.972], [6.102, 4.325, 23.968], [10.344, 4.512, 19.607], [8.95, 2.584, 21.956], [4.953, 6.077, 23.544], [2.288, 0.83, 22.437], [3.701, 2.586, 21.958], [9.112, 6.185, 19.811], [7.542, 7.828, 22.438], [3.713, 2.678, 19.869], [1.172, 6.078, 22.147], [1.175, 8.253, 16.448], [10.253, 2.546, 14.647], [7.753, 7.852, 20.288], [9.379, 2.684, 19.711], [8.908, 4.336, 23.914], [3.704, 9.576, 21.952], [1.171, 2.579, 22.147], [7.676, 0.863, 19.972], [10.224, 0.963, 20.118], [2.535, 4.29, 20.378], [7.992, 2.948, 18.128], [9.097, 2.372, 16.397], [9.476, 0.43, 16.218], [10.203, 9.578, 23.543], [3.701, 5.939, 19.787], [0.853, 7.826, 23.964], [0.847, 0.83, 23.966], [4.953, 2.579, 23.543], [7.846, 4.315, 20.334], [0.851, 4.326, 23.964], [6.739, 0.888, 17.165], [3.66, 7.829, 23.906], [3.891, 9.394, 19.836], [10.202, 2.579, 23.541], [6.687, 7.962, 18.467], [9.775, 8.905, 14.528], [9.342, 9.696, 19.862], [6.427, 9.577, 22.144], [8.95, 6.08, 21.956], [1.076, 5.692, 13.307], [4.413, 9.614, 13.416], [9.051, 3.195, 13.234], [4.376, 2.64, 15.753], [8.209, 1.693, 12.37], [10.334, 7.826, 20.176], [5.028, 5.192, 17.618], [5.676, 9.956, 19.029], [5.868, 1.343, 15.443], [6.064, 0.509, 13.382], [5.032, 7.542, 19.648], [8.188, 5.89, 15.412], [3.208, 8.494, 16.112], [2.925, 2.927, 18.086], [7.97, 4.871, 13.499], [2.569, 4.08, 13.666], [0.857, 0.324, 14.568], [6.608, 0.391, 10.81], [8.196, 7.566, 16.378], [6.236, 6.186, 12.964], [5.032, 4.411, 20.095], [0.173, 9.518, 18.34], [6.121, 5.694, 15.245]]}, "structure_after_r2SCAN": {"cell_angstrom": [10.5, 10.5, 29.0], "elements": "Si Si O O Si O O Si O Si Si Si O O O O Si Si O O O O Si O O O O O Si O Si O O O O O Si O Si O Si O O O O O O O O O Si O Si Si Si Si O Si O O O O O Si Si O O O O O O Si O O O O O O Hf O O O O O Hf O O Hf O Hf O O Hf O O O Hf Hf O Hf Hf O O Hf O O O O Hf Hf O Hf Hf Hf O O O O Hf O O O O O O O Hf O Hf Hf O O Hf O O O O Hf Hf Hf O Hf O O O Zr Zr O O O O O Zr O O Zr Zr O O Nd Nd O O Zr O O O", "tags": "10011110111001011101001010100101101010011100011111101000111000010011101011221221211222222111112112122221121222212121111222111111212221212121112211111111111111111111111", "positions_angstrom": [[8.952, 8.087, 13.276], [10.06, 7.42, 6.13], [2.42, 7.739, 7.269], [3.548, 8.2, 9.671], [7.253, 0.086, 12.284], [0.597, 3.465, 9.235], [7.905, 6.961, 13.812], [6.4, 3.985, 6.677], [8.279, 1.95, 9.347], [2.162, 0.868, 11.855], [2.861, 2.139, 16.517], [7.18, 6.887, 5.824], [9.618, 8.591, 7.182], [2.172, 1.247, 10.276], [2.889, 2.609, 8.193], [1.199, 9.4, 9.929], [10.379, 4.185, 10.47], [7.739, 3.513, 9.33], [6.654, 5.325, 5.734], [0.592, 5.607, 10.719], [2.307, 5.9, 5.473], [6.117, 7.909, 5.094], [5.345, 4.466, 10.871], [0.992, 3.598, 6.667], [4.113, 4.406, 9.832], [8.722, 7.001, 5.265], [2.05, 7.502, 11.714], [6.251, 1.048, 8.241], [8.091, 9.01, 7.547], [4.879, 4.302, 12.456], [3.432, 8.661, 8.119], [3.579, 6.045, 15.575], [5.11, 7.483, 13.256], [0.709, 1.144, 8.114], [6.41, 3.394, 10.27], [4.889, 4.062, 7.246], [0.849, 6.456, 12.078], [2.571, 5.163, 7.948], [4.986, 8.916, 5.719], [3.148, 9.88, 11.722], [1.654, 0.246, 9.091], [8.052, 9.184, 12.469], [0.806, 8.001, 5.226], [0.138, 6.085, 6.891], [6.625, 2.439, 6.096], [8.194, 8.907, 18.236], [-0.115, 3.335, 11.843], [10.011, 7.349, 12.313], [2.614, 8.847, 14.312], [8.831, 4.439, 10.049], [4.963, 5.792, 16.4], [2.778, 10.134, 8.112], [2.427, 8.695, 10.748], [1.266, 2.675, 8.002], [3.678, 4.028, 8.313], [6.469, 0.862, 6.616], [6.197, 5.847, 11.07], [6.519, 0.411, 18.803], [7.481, 2.121, 15.127], [7.447, 4.266, 7.876], [7.717, 10.283, 6.56], [4.834, 8.659, 7.325], [3.55, 8.438, 5.032], [7.316, 0.618, 9.388], [1.484, 5.181, 6.722], [7.299, 7.582, 7.31], [2.866, 1.863, 12.89], [8.017, 9.691, 9.01], [4.744, 9.649, 15.397], [5.354, 0.035, 5.691], [0.766, 0.336, 12.377], [2.321, 7.546, 5.654], [2.999, 8.572, 18.106], [2.264, 0.727, 16.115], [3.682, 3.876, 23.934], [6.127, 7.37, 23.982], [3.085, 0.303, 20.237], [6.446, 5.618, 22.17], [7.563, 0.37, 22.45], [2.284, 5.546, 18.319], [3.726, 5.615, 21.974], [10.25, 6.048, 18.049], [2.567, 7.341, 20.325], [8.98, 9.118, 21.973], [7.564, 3.869, 22.456], [8.934, 7.37, 23.931], [3.68, 0.371, 23.925], [2.315, 7.367, 22.452], [6.122, 0.365, 23.975], [0.709, 4.213, 17.695], [5.578, 1.727, 19.097], [9.516, 4.2, 16.292], [1.247, 7.365, 18.66], [0.006, 2.303, 17.901], [8.928, 0.372, 23.926], [5.285, 7.306, 16.926], [9.635, 8.608, 16.68], [10.228, 5.618, 23.559], [7.491, 5.577, 18.392], [2.315, 3.869, 22.456], [4.98, 9.116, 23.554], [6.445, 2.12, 22.168], [1.2, 9.118, 22.172], [6.51, 3.786, 18.815], [1.984, 3.466, 16.019], [6.126, 3.865, 23.986], [10.343, 4.068, 19.649], [8.974, 2.123, 21.974], [4.977, 5.616, 23.562], [2.312, 0.37, 22.454], [3.725, 2.126, 21.975], [9.122, 5.739, 19.824], [7.567, 7.368, 22.455], [3.715, 2.213, 19.883], [1.196, 5.617, 22.165], [1.154, 7.811, 16.449], [10.22, 2.138, 14.686], [7.758, 7.383, 20.294], [9.375, 2.231, 19.731], [8.932, 3.876, 23.932], [3.728, 9.116, 21.969], [1.195, 2.118, 22.164], [7.694, 0.436, 19.977], [10.238, 0.521, 20.146], [2.549, 3.834, 20.382], [7.973, 2.511, 18.15], [9.084, 1.972, 16.425], [9.539, 0.059, 16.297], [10.227, 9.117, 23.561], [3.723, 5.479, 19.792], [0.877, 7.366, 23.982], [0.871, 0.37, 23.983], [4.977, 2.118, 23.56], [7.846, 3.876, 20.346], [0.875, 3.866, 23.982], [6.715, 0.434, 17.182], [3.684, 7.369, 23.924], [3.895, 8.941, 19.846], [10.226, 2.119, 23.558], [6.696, 7.534, 18.49], [9.732, 8.686, 14.546], [9.369, 9.258, 19.89], [6.451, 9.117, 22.162], [8.974, 5.62, 21.973], [1.334, 5.512, 13.274], [4.371, 9.244, 13.446], [9.077, 2.855, 13.265], [4.363, 2.265, 15.768], [8.236, 1.314, 12.464], [10.351, 7.369, 20.211], [4.988, 4.795, 17.686], [5.694, 9.512, 19.079], [5.852, 0.95, 15.467], [6.013, 0.152, 13.372], [5.043, 7.098, 19.66], [8.177, 5.478, 15.52], [3.154, 8.095, 16.111], [2.937, 2.435, 18.098], [7.987, 4.521, 13.617], [2.847, 4.01, 13.877], [0.806, 0.005, 14.576], [6.605, 0.265, 10.803], [8.216, 7.193, 16.404], [6.297, 5.9, 13.038], [5.044, 3.95, 20.131], [0.202, 9.072, 18.38], [6.108, 5.3, 15.316]]}, "notes_on_the_results": {"known_limit": "Where our DFT code holds a lanthanide's 4f shell in the core, it uses pslibrary's PAW files with an added f projector. That projector was set by agreement with VASP, so a repeat in VASP isn't wholly independent. "}, "run_times": ["melt and quench of 2 cells with the learned potential PET-MAD, 64 runs (167 atoms): 2,151 to 5,577 s each on 4 vCPUs (AMD EPYC, Intel Xeon).", "r²SCAN relaxation in our DFT code, 128 runs (167 atoms): 138 to 775 s each on 16 vCPUs (AMD EPYC, Intel Xeon).", "HSE06 single point in our DFT code, 4 runs (167 atoms): 468 to 963 s each on 16 vCPUs (AMD EPYC, Intel Xeon)."]}